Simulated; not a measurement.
{"formula": "Zn4InSe5", "space_group": "R3m", "property": "magnetic ground state among collinear orders", "method": {"name": "r²SCAN+rVV10", "program": "dft", "known_error": "On metals with no moment on V to Ni or in an f shell in our tests, it told rightly whether a magnet has a net moment or is an antiferromagnet in 4 of 7, gave moments to 7 of 18 that have no magnetic order, and made weak magnets' moments several times too large. Its competing phases and elements may have used any of our builds. Put on one zero, their energies agreed within 0.13 meV per atom in nine of ten, but about one magnetic run in fifty ended in another state."}, "notes": ["The moments are spins alone, and a site's is that within a sphere whose radius is about 0.4 of its atom's shortest bond.", "A label such as Se3 counts that element's sites, in the structure's order."], "caution": "Some of these results are doubtful; see the notes after them.", "structure": {"cell": {"a": 4.016, "c": 52.073}, "sites": [["Zn", "3a", 0, 0, 0], ["Zn", "3a", 0, 0, 0.1866], ["Zn", "3a", 0, 0, 0.3955], ["Zn", "3a", 0, 0, 0.7911], ["In", "3a", 0, 0, 0.5918], ["Se", "3a", 0, 0, 0.1395], ["Se", "3a", 0, 0, 0.3482], ["Se", "3a", 0, 0, 0.5354], ["Se", "3a", 0, 0, 0.7439], ["Se", "3a", 0, 0, 0.9526]], "relaxed_in": "r²SCAN+rVV10", "starting_structure": "a calculated one from the Alexandria database"}, "values": {"magnetic_order": "antiferromagnetic", "kind_of_order_is_decided_in_this_method": false, "net_moment_μB_per_formula_unit": 0.0, "site_moments_μB": {"In": [0.17, -0.17], "Se3": [0.14, -0.14], "Se5": [0.15, -0.15]}, "list_of_orders": [{"order": "parallel spins", "energy_meV_per_magnetic_atom": 0}, {"order": "the ground state's order (spins opposed in none of the In–In pairs at 4.02 Å and all at 17.51 Å)", "energy_meV_per_magnetic_atom": 0.1}, {"order": "spins opposed in 2/3 of the In–In pairs at 4.02 Å and 2/3 at 17.51 Å", "energy_meV_per_magnetic_atom": 1.1}, {"order": "spins opposed in 2/3 of the In–In pairs at 4.02 Å and 1/3 at 17.51 Å", "energy_meV_per_magnetic_atom": 1.4}]}, "ground_state": {"method": "r²SCAN+rVV10", "program": "dft", "energy_above_hull_meV_per_atom": 109}, "notes_on_the_results": {"notes": ["By their coarse meshes of k-points, the list's energies can be several meV off.", "The magnetic order is undecided, since the lowest states are too close to rank with confidence. One of them has a net moment of 0.9 μB per formula unit, and the values are for another. Spins are parallel out to 13.02 Å, and opposed in all of the Se3–Se5 pairs at 13.20 Å and in none at 13.63 Å. The spins form (001) layers 1.4 to 13.0 Å apart, three up and three down. DFT often gives a metal weak moments that the real one lacks, so this one's may not be real.", "This is the lowest state found from five collinear starts. The list's distances and energies, per magnetic atom, are from rougher runs with fewer k-points, on the structure relaxed from parallel spins. With the full k-points, and relaxed only where that promised a gain, this state lies 0.1 meV per magnetic atom below parallel spins. Relaxing this order promised next to no gain, so its structure is the one to which the parallel start relaxed. The list leaves out the state without moments, which lies at +14.2. The atoms that count as magnetic here are all of the In and 2/5 of the Se."]}}